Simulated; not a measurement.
{"formula": "Yb2O2(CO3)", "space_group": "Cmcm", "property": "Bader charges", "method": {"name": "r²SCAN, with Bader's analysis of the density", "program": "our DFT code", "known_error": "In our tests on over 100 crystals, our DFT code's and VASP's mean charges of an element differed by 0.01 e in the median, and by about 0.3 e at most, in perchlorates, where our DFT code's match a calculation with all the electrons."}, "notes": ["Sites are numbered by element in the order of the structure's list, and are given only where an element's atoms differ by 0.05 e or more.", "A Bader charge is not an oxidation state: in a salt it's usually smaller, and in an alloy it also counts how the atoms share the space.", "Our own script averages the atoms' charges, and gives any maximum of the density on a bond between two like atoms of a non-metal or metalloid to those atoms.", "The values leave out spin–orbit coupling.", "The remaining notes are on the crystal's structure and ground state.", "r²SCAN binds trivalent Yb too weakly, by about 0.6 eV for each Yb atom beyond its usual error, and divalent YbCl₂ by 0.4, in our tests against measurement. It also puts Yb's filled 4f levels too high, which narrows the gap of a compound of divalent Yb or closes it.", "Beside the open 4f shell of trivalent Ce, Eu or Yb, the gap in r²SCAN usually opens at the 4f levels, and was 4 to 8 times too narrow in our tests on five oxides.", "r²SCAN can choose the wrong magnetic order, or give one to a crystal that really has none."], "structure": {"cell": {"a": 3.725, "b": 6.731, "c": 14.812}, "sites": [["Yb", "8f", 0, 0.1666, 0.0928], ["C", "4c", 0, 0.4251, 0.25], ["O", "4c", 0, 0.2367, 0.25], ["O", "8f", 0, 0.1635, 0.5572], ["O", "8f", 0, 0.4864, 0.673]], "relaxed_in": "r²SCAN", "starting_structure": "a guess, made by putting other elements into another crystal's structure, and relaxing or resizing it with learned potentials"}, "values": {"mean_charges_e": {"Yb": 2.18, "C": 2.38, "O": -1.35}, "charges_of_unlike_sites_e": {"O1": -1.3, "O2": -1.39, "O3": -1.33}, "mean_basin_volumes_Å3": {"Yb": 12.2, "C": 3.2, "O": 13.1}}, "ground_state": {"method": "r²SCAN", "program": "our DFT code", "energy_above_hull_meV_per_atom": 0, "magnetic_order": "antiferromagnetic"}, "run_times": {"this_property": ["Our DFT code, r²SCAN single point with Bader charges (16 atoms, 300 k-points, spin-polarised): 51 s on 16 vCPUs (Intel Xeon)."]}}